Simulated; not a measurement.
{"formula": "CaZnO2", "space_group": "Pnma", "property": "electric field gradients and quadrupole couplings", "method": {"name": "r²SCAN", "program": "dft", "known_error": "In our tests on 74 crystals, 83 quadrupole couplings of various elements lay typically 10% from the measured ones, and within 25% four times in five, though small ones can be far off."}, "notes": ["The gradients are for atoms at rest. Vzz is the tensor's principal value of largest size. A coupling is the size of eQVzz/h, for the isotope's tabulated quadrupole moment Q (Stone, IAEA, INDC(NDS)-0833, 2021). A site's number counts its element's sites in the structure's order.", "The remaining notes are on the crystal's structure and ground state.", "The gap in r²SCAN is typically 20 to 30% too narrow, by our tests."], "caution": "Some of these results are doubtful; see the notes after them.", "structure": {"cell": {"a": 5.58, "b": 3.183, "c": 10.709}, "sites": [["Ca", "4c", 0.1255, 0.25, 0.1417], ["Zn", "4c", 0.3705, 0.25, 0.8887], ["O", "4c", 0.1081, 0.25, 0.7446], ["O", "4c", 0.2471, 0.25, 0.4803]], "relaxed_in": "r²SCAN", "starting_structure": "a calculated one from the Alexandria database"}, "values": {"sites": {"Ca": {"Vzz_1e21_V_per_m2": -0.97, "asymmetry": 0.84, "isotope": "43Ca", "quadrupole_coupling_size_MHz": 0.959, "highest_NQR_line_MHz": 0.19}, "Zn": {"Vzz_1e21_V_per_m2": 6.01, "asymmetry": 0.77, "Vzz_axis": "towards a neighbouring O", "isotope": "67Zn", "quadrupole_coupling_size_MHz": 17.7, "highest_NQR_line_MHz": 4.87}, "O1": {"Vzz_1e21_V_per_m2": 7.06, "asymmetry": 0.25, "isotope": "17O", "quadrupole_coupling_size_MHz": 4.37, "highest_NQR_line_MHz": 1.29}, "O2": {"Vzz_1e21_V_per_m2": -3.86, "asymmetry": 0.63, "isotope": "17O", "quadrupole_coupling_size_MHz": 2.39, "highest_NQR_line_MHz": 0.673}}}, "ground_state": {"method": "r²SCAN", "program": "dft", "energy_above_hull_meV_per_atom": 34, "magnetic_order": "none"}, "notes_on_the_results": {"notes": ["Where the asymmetry is near 1, Vzz's sign and axis say little."]}, "run_times": {"this_property": ["r²SCAN single point with electric field gradients (16 atoms, 216 k-points): 17 s on 4 vCPUs (AMD EPYC)."]}}